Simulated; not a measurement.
{"formula": "RbClO4", "space_group": "Pnma", "property": "spin–orbit splittings at the band edges", "method": {"name": "r²SCAN with spin–orbit coupling", "program": "dft", "known_error": "In our tests on 11 semiconductors with no atom heavier than tellurium, r²SCAN's split-off energies were typically 5% under the measured ones (in Carrier and Wei, arXiv:cond-mat/0403409), while its gaps are usually too narrow, and its spin splittings have had only one test against measurement (Sakano et al., arXiv:1205.3005)."}, "notes": ["The bands, and so the gap, were made self-consistent with spin–orbit coupling, with no atom moved.", "The crystal has an inversion, which with time reversal keeps every level twofold, so no band's spins are split.", "Coordinates of k are in the reciprocal axes of the conventional cell.", "The remaining notes are on the crystal's structure and ground state.", "The gap in r²SCAN is typically 20 to 30% too narrow, by our tests."], "structure": {"cell": {"a": 9.263, "b": 5.772, "c": 7.482}, "sites": [["Rb", "4c", 0.182, 0.25, 0.1608], ["Cl", "4c", 0.0685, 0.25, 0.6901], ["O", "4c", 0.1859, 0.25, 0.5623], ["O", "4c", 0.4312, 0.25, 0.9005], ["O", "8d", 0.0799, 0.0455, 0.8028]], "relaxed_in": "r²SCAN", "starting_structure": "a measured one from the Crystallography Open Database"}, "values": {"r²SCAN_gap_without_the_coupling_eV": 6.65, "r²SCAN_gap_with_the_coupling_eV": 6.65, "valence_top_at": "near k = (0, 0, 0.33)", "conduction_bottom_at": "Γ", "valence_spin_splitting_meV": 0, "valence_spin_splitting_coefficient_α_eV_Å": 0, "conduction_spin_splitting_meV": 0, "conduction_spin_splitting_coefficient_α_eV_Å": 0}, "ground_state": {"method": "r²SCAN", "program": "dft", "energy_above_hull_meV_per_atom": 19, "magnetic_order": "none"}, "notes_on_the_results": {"notes": ["Without the coupling, neither edge is a threefold level that lies clear of the other bands, so no split-off energy is given."]}, "run_times": {"this_property": ["r²SCAN+SOC single point with band energies (24 atoms, 24 k-points, with a search for the band edges over many further k-points): 20 s on 16 vCPUs (AMD EPYC)."]}}